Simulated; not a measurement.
{"formula": "KRh2P2", "space_group": "I4/mmm", "property": "Bader charges", "method": {"name": "r²SCAN, with Bader's analysis of the density", "program": "our DFT code", "known_error": "In our tests on over 100 crystals, our DFT code's and VASP's mean charges of an element differed by 0.01 e in the median, and by about 0.3 e at most, in perchlorates, where our DFT code's match a calculation with all the electrons."}, "notes": ["A Bader charge is not an oxidation state: in a salt it's usually smaller, and in an alloy it also counts how the atoms share the space.", "Our own script averages the atoms' charges, and gives any maximum of the density on a bond between two like atoms of a non-metal or metalloid to those atoms.", "Electrons between the atoms, as in an electride, count as an atom's unless the density has a maximum there."], "structure": {"cell": {"a": 3.902, "c": 13.153}, "sites": [["K", "2a", 0, 0, 0], ["Rh", "4d", 0, 0.5, 0.25], ["P", "4e", 0, 0, 0.3463]], "relaxed_in": "r²SCAN", "starting_structure": "a measured one from the Crystallography Open Database"}, "values": {"mean_charges_e": {"K": 0.8, "Rh": -0.13, "P": -0.27}, "mean_basin_volumes_Å3": {"K": 20.4, "Rh": 17.5, "P": 22.4}}, "ground_state": {"method": "r²SCAN", "program": "our DFT code", "energy_above_hull_meV_per_atom": 0, "magnetic_order": "none"}, "run_times": {"this_property": ["Our DFT code, r²SCAN single point with Bader charges (5 atoms, 972 k-points): 13 s on 4 vCPUs (AMD EPYC)."]}}